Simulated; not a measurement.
{"formula": "Cs2MgZnAs2", "space_group": "Ibam", "property": "spin–orbit splittings at the band edges", "method": {"name": "r²SCAN with spin–orbit coupling", "program": "dft", "known_error": "In our tests on 11 semiconductors with no atom heavier than tellurium, r²SCAN's split-off energies were typically 5% under the measured ones (in Carrier and Wei, arXiv:cond-mat/0403409), while its gaps are usually too narrow, and its spin splittings have had only one test against measurement (Sakano et al., arXiv:1205.3005)."}, "notes": ["The bands, and so the gap, were made self-consistent with spin–orbit coupling, with no atom moved.", "The crystal has an inversion, which with time reversal keeps every level twofold, so no band's spins are split.", "Coordinates of k are in the reciprocal axes of the conventional cell."], "caution": "The crystal's structure or ground state is in some doubt; see the notes after the results.", "structure": {"cell": {"a": 6.332, "b": 17.154, "c": 6.372}, "sites": [["Cs", "8j", 0.2462, 0.3227, 0], ["Mg", "4a", 0, 0, 0.25], ["Zn", "4b", 0.5, 0, 0.25], ["As", "8j", 0.2393, 0.5828, 0]], "relaxed_in": "r²SCAN+rVV10", "starting_structure": "a calculated one from the Alexandria database"}, "values": {"r²SCAN_gap_without_the_coupling_eV": 0.95, "r²SCAN_gap_with_the_coupling_eV": 0.86, "valence_top_at": "zone-boundary point k = (0, 1, 0)", "conduction_bottom_at": "Γ", "valence_spin_splitting_meV": 0, "valence_spin_splitting_coefficient_α_eV_Å": 0, "conduction_spin_splitting_meV": 0, "conduction_spin_splitting_coefficient_α_eV_Å": 0}, "ground_state": {"method": "r²SCAN+rVV10", "program": "dft", "energy_above_hull_meV_per_atom": 14, "magnetic_order": "none"}, "notes_on_the_results": {"notes": ["Without the coupling, neither edge is a threefold level that lies clear of the other bands, so no split-off energy is given.", "The remaining notes are on the crystal's structure and ground state.", "The crystal's strongest bonds, judged by their lengths, formed layers before its relaxation, and now form a three-dimensional network.", "At its size, the gap in r²SCAN+rVV10 is typically 20 to 40% too narrow, by our tests, and can be under half the real one."]}, "run_times": {"this_property": ["r²SCAN single point, 2 runs (12 atoms): 10 s (32 k-points) and 18 s (120 k-points) on 4 vCPUs (Intel Xeon).", "r²SCAN single point with band energies (12 atoms, 64 k-points, bands at 93 k-points): 18 s on 16 vCPUs (Intel Xeon).", "r²SCAN single point with band energies (12 atoms, 64 k-points, bands at 8 k-points): 21 s on 4 vCPUs (Intel Xeon).", "r²SCAN+SOC single point with band energies (12 atoms, 72 k-points, with a search for the band edges over many further k-points): 18 s on 16 vCPUs (Intel Xeon).", "Together these used 13 vCPU-minutes."]}}